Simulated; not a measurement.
{"formula": "Mn2Co21B6", "space_group": "Fm-3m", "property": "Raman spectrum", "method": {"name": "harmonic modes at Γ, from force constants by displacements in r²SCAN", "program": "Our DFT code for the force constants for the crystal's structure, with our own scripts for the modes and their symmetries", "known_error": "In our tests on 8 metals, half of 23 measured Raman lines were met within 2.1%, but three were 13 to 15% off. In a Co-rich magnet single modes, above all soft ones, can depend much on the PAW data, and differ much from VASP's."}, "notes": ["Only a few kinds of bond are examined in naming a mode's motion, so it may also stretch others.", "The lines' areas aren't calculated.", "Scattering by magnons is left out.", "The k-points can move a metal's low modes far: in our tests a denser mesh raised one by half in one metal, and made a large imaginary one real in another.", "The remaining notes are on the crystal's structure and ground state.", "r²SCAN puts the magnetic metals Cr, Fe and Co too low in energy beside many of their compounds, so one that has been made can seem unstable, most of all where that element is among its competing phases.", "r²SCAN can give a metal moments that are too large, or that the real one lacks, and can choose the wrong order."], "caution": "Some of these results are doubtful; see the notes after them.", "values": {"lines_allowed_by_symmetry": 13, "strongest_line_cm-1": null, "strongest_line_percent_of_area": null, "strongest_line_efficiency_1e-9_per_cm_per_sr": null, "total_efficiency_1e-9_per_cm_per_sr": null, "lines": [{"frequency_cm-1": 125, "symmetry": "T2g", "kinetic_energy_and_motion": "Co 61%, Mn 39%"}, {"frequency_cm-1": 175, "symmetry": "Eg", "kinetic_energy_and_motion": "Co 91%"}, {"frequency_cm-1": 193, "symmetry": "T2g", "kinetic_energy_and_motion": "Co 98%"}, {"frequency_cm-1": 206, "symmetry": "A1g", "kinetic_energy_and_motion": "Co 90%"}, {"frequency_cm-1": 228, "symmetry": "T2g", "kinetic_energy_and_motion": "Co 87%"}, {"frequency_cm-1": 259, "symmetry": "T2g", "kinetic_energy_and_motion": "Co 52%, Mn 48%"}, {"frequency_cm-1": 260, "symmetry": "Eg", "kinetic_energy_and_motion": "Co 93%"}, {"frequency_cm-1": 279, "symmetry": "A1g", "kinetic_energy_and_motion": "Co 100%"}, {"frequency_cm-1": 281, "symmetry": "T2g", "kinetic_energy_and_motion": "Co 97%"}, {"frequency_cm-1": 291, "symmetry": "Eg", "kinetic_energy_and_motion": "Co 100%"}, {"frequency_cm-1": 442, "symmetry": "A1g", "kinetic_energy_and_motion": "B 90%; stretches Co–B"}, {"frequency_cm-1": 490, "symmetry": "Eg", "kinetic_energy_and_motion": "B 84%, Co 16%; stretches Co–B"}, {"frequency_cm-1": 530, "symmetry": "T2g", "kinetic_energy_and_motion": "B 94%; stretches Co–B"}], "optical_modes_by_where_symmetry_allows_them": {"Raman": "3A1g + 4Eg + 6T2g", "infrared": "8T1u", "neither Raman nor infrared": "A2g + 2A2u + 2Eu + 4T1g + 4T2u"}}, "structure": {"cell": {"a": 10.414}, "sites": [["Mn", "8c", 0.25, 0.25, 0.25], ["Co", "4a", 0, 0, 0], ["Co", "32f", 0.3832, 0.3832, 0.3832], ["Co", "48h", 0, 0.1716, 0.1716], ["B", "24e", 0.2727, 0, 0]], "relaxed_in": "r²SCAN", "starting_structure": "a calculated one from the Materials Project"}, "ground_state": {"method": "r²SCAN", "program": "our DFT code", "energy_above_hull_meV_per_atom": 44, "magnetic_order": "ferromagnetic"}, "notes_on_the_results": {"notes": ["In r²SCAN the crystal has no gap, so any laser would be in resonance.", "A separate calculation of its harmonic spectrum, by frozen waves, found no imaginary mode at its own wavevectors.", "The structure was relaxed with older ones, and in this build has forces of up to 0.03 eV/Å, so relaxing it again could move the frequencies, and any shifts more.", "Our DFT code estimates that the displacements' finite size may move the frequencies by up to about 1%, so lines that are closer than that may be in the other order.", "The spins follow the vibrations here. Real ones may be too slow for that, which would raise some frequencies."]}, "run_times": {"this_property": ["Our DFT code, r²SCAN finite-difference Γ-point phonons with their ground state (29 atoms, 7×7×7 k-mesh, spin-polarised): 61 min on 16 vCPUs (Intel Xeon)."]}}